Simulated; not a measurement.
{"formula": "CeBS3", "space_group": "Pna2_1", "property": "lattice thermal conductivity", "of": {"temperature_K": 600}, "method": {"name": "the phonons' Boltzmann equation with three-phonon, four-phonon and isotope scattering but none by spins, and wave-like tunnelling between branches, on forces from r²SCAN", "program": "The DFT code, phono3py 4.13 and FourPhonon 1.3, with our own scripts for the force constants", "known_error": "In our test of r²SCAN near 300 K on 7 crystals with such strongly damped phonons, it was typically a factor of 1.4 from the measured value, and mostly too low. None of those was a metal or a magnet, or held hydrogen."}, "notes": ["The conductivity is a mean over directions, for the perfect lattice as it is at 0 K, whether or not that survives to this temperature.", "The force constants were fitted to the forces in 70 randomly displaced supercells, with Born charges found by perturbation theory with PBEsol+U, on the crystal as relaxed in that, with a U of 4 eV on Ce.", "The forces are those of the ferromagnetic state that was calculated, at 0 K. Heat that the spins carry is left out, and so is their scattering of phonons. That scattering would lower the lattice's part, above all where the spins are disordered. In our test at 300 K, MnF₂, MnO and MnTe, and NiO and Fe₂O₃ with a U, came out at 0.7 to 1.4 times their measured conductivities, but Cr₂O₃ at 3.4 times.", "The strongest bonds set the cubic forces' share, which says little of a loosely held atom.", "The carriers' medians are weighted by the heat that each mode carries, and that of the free path needn't be the product of the other two. These medians follow whichever modes still carry the heat, so more scattering can raise them.", "Branches are counted from the lowest at each wavevector.", "The phonons' mesh has 315 wavevectors, and a listed mode's share of the heat is that of all its equivalent wavevectors together. The modes nearest Γ also stand for the longer waves that the mesh misses, so their shares, and those of the lowest frequencies, depend on the mesh.", "Tunnelling between branches is in the conductivity, and is left out of the shares of the heat and of the medians.", "An element's sites are numbered in the order in which the structure lists them.", "The heat capacity and the diffusivity too are the vibrations' alone.", "Wavevectors q are in the reciprocal axes of the conventional cell.", "The remaining notes are on the crystal's structure and ground state.", "r²SCAN leaves the 4f electron of trivalent Ce at the Fermi level, which can make an insulator a metal. A partly filled 4f shell has several states in r²SCAN, and a calculation can end in one that is up to 0.1 eV per atom above the lowest.", "r²SCAN can choose the wrong magnetic order, or give one to a crystal that really has none."], "caution": "Some of these results are doubtful; see the notes after them.", "values": {"conductivity_W_per_m_K": 0.78, "conductivity_by_axis_W_per_m_K": {"a": 0.6, "b": 0.7, "c": 1.0}, "isotopically_pure_conductivity_W_per_m_K": 0.78, "conductivity_in_100_nm_grains_W_per_m_K": 0.68, "conductivity_by_axis_within_one_100_nm_grain_W_per_m_K": {"a": 0.53, "b": 0.62, "c": 0.89}, "frequency_below_which_heat_is_carried_in_100_nm_grains_cm-1": {"50%": 42, "90%": 116}, "percent_of_heat_by_the_lowest_three_branches_in_100_nm_grains": 74, "lattice_thermal_diffusivity_mm2_per_s": 0.42, "isochoric_heat_capacity_MJ_per_m3_K": 1.87, "heat_carriers": {"median_free_path_nm": 12, "median_speed_km_per_s": 2.5, "median_lifetime_ps": 4.0, "percent_of_heat_capacity_that_carries_half_the_heat": 0.37}, "frequency_below_which_heat_is_carried_cm-1": {"50%": 40, "90%": 101}, "percent_of_heat_by_frequency_cm-1": {"0 to 20": 11, "20 to 40": 38, "40 to 60": 28, "60 to 80": 7, "80 to 100": 5, "100 to 120": 3, "120 to 140": 2, "140 to 160": 1, "over 160": 5}, "percent_of_heat_by_branch": {"1": 23, "2": 29, "3": 27, "4": 2, "5": 2, "6": 2, "7 to 60": 16}, "modes_that_carry_the_most_heat": [{"branch": 3, "at": "q = (0, 0, 1/5)", "equivalent_wavevectors": 2, "frequency_cm-1": 36, "speed_km_per_s": 4.6, "lifetime_ps": 10, "percent_of_heat": 5.6}, {"branch": 2, "at": "q = (0, 1/9, 0)", "equivalent_wavevectors": 2, "frequency_cm-1": 19, "speed_km_per_s": 3.0, "lifetime_ps": 22, "percent_of_heat": 4.1}, {"branch": 3, "at": "q = (1/7, 0, 1/5)", "equivalent_wavevectors": 4, "frequency_cm-1": 47, "speed_km_per_s": 4.3, "lifetime_ps": 5.4, "percent_of_heat": 4.0}, {"branch": 2, "at": "q = (0, 0, 1/5)", "equivalent_wavevectors": 2, "frequency_cm-1": 22, "speed_km_per_s": 2.9, "lifetime_ps": 17, "percent_of_heat": 3.8}, {"branch": 3, "at": "q = (1/7, 1/9, 1/5)", "equivalent_wavevectors": 8, "frequency_cm-1": 55, "speed_km_per_s": 4.1, "lifetime_ps": 3.0, "percent_of_heat": 3.5}, {"branch": 3, "at": "q = (0, 1/9, 1/5)", "equivalent_wavevectors": 4, "frequency_cm-1": 47, "speed_km_per_s": 4.5, "lifetime_ps": 4.2, "percent_of_heat": 3.3}, {"branch": 3, "at": "q = (1/7, 0, 0)", "equivalent_wavevectors": 2, "frequency_cm-1": 24, "speed_km_per_s": 3.8, "lifetime_ps": 11, "percent_of_heat": 3.2}, {"branch": 2, "at": "q = (1/7, 0, 1/5)", "equivalent_wavevectors": 4, "frequency_cm-1": 27, "speed_km_per_s": 2.8, "lifetime_ps": 9.2, "percent_of_heat": 2.7}], "heat_capacity_weighted_anharmonic_linewidth_percent_of_frequency": 5.9, "cubic_forces_at_classical_thermal_displacements_percent_of_harmonic": 23, "four_phonon_percent_of_heat_carrying_phonons_scattering": 15, "tunnelling_percent_of_conductivity": 31}, "structure": {"cell": {"a": 7.687, "b": 6.023, "c": 8.979}, "sites": [["Ce", "4a", 0.115, 0.0733, 0], ["B", "4a", 0.147, 0.5953, 0.1711], ["S", "4a", 0.0023, 0.5941, 0.0132], ["S", "4a", 0.2029, 0.8658, 0.7024], ["S", "4a", 0.1721, 0.835, 0.2931]], "relaxed_in": "r²SCAN", "starting_structure": "a measured one from the Crystallography Open Database"}, "ground_state": {"method": "r²SCAN", "program": "dft", "energy_above_hull_meV_per_atom": 0, "magnetic_order": "ferromagnetic"}, "notes_on_the_results": {"notes": ["The conductivity would be 14% higher without four-phonon scattering, and unchanged in the relaxation-time approximation.", "Our own correction for the longest sound waves, which phono3py's mesh samples poorly, gives 14% of the conductivity.", "The grains' walls are taken to scatter every phonon. The conductivity in grains includes 0.24 W/(m K) of tunnelling, which was calculated again with the walls' scattering added to the modes' widths. The values by axis within one grain include tunnelling.", "Tunnelling isn't calculated again for the mean values without four-phonon scattering and with one isotope of each element, but is held at 0.24 W/(m K).", "By the fitted force constants, the lowest optical mode at Γ is 70 cm⁻¹, with 93% of its kinetic energy on Ce; and the lowest mode of the waves that double the cell, at q = (1/2, 1/2, 0), is 45 cm⁻¹, with 73% of its kinetic energy on Ce and 25% on S (10% on S2). A mode can be low because its atoms are heavy, so these shares needn't show which atom is held most loosely.", "At 600 K its phonons are strongly damped. Heat then also shifts their frequencies, which is left out, and can change the value by a third or more.", "The fitted force constants give no imaginary phonon.", "Its stability wasn't tested further by a spectrum from frozen waves.", "The remaining notes are on the crystal's structure and ground state.", "Beside the open 4f shell of trivalent Ce, the gap in r²SCAN usually opens at the 4f levels, and one of this size was typically a third of HSE06's in our tests."]}, "run_times": {"this_property": ["Drawing of randomly displaced supercells: 2 s on 4 vCPUs (AMD EPYC).", "r²SCAN single point, 74 runs (spin-polarised): from 34 s (60 atoms, 6 k-points) to 3.8 min (100 atoms, 9 k-points) on 16 vCPUs (AMD EPYC), summing to 2.0 h.", "PBEsol+U single point, 4 runs (20 atoms, spin-polarised): from 25 s (16 k-points, light settings) to 5.8 min (24 k-points) on 4 vCPUs (AMD EPYC), summing to 7.7 min.", "PBEsol+U single point (20 atoms, 120 k-points, spin-polarised): 1.8 min on 16 vCPUs (AMD EPYC).", "PBEsol+U search for the lowest filling of the orbitals, 2 runs (20 atoms, 8 k-points, spin-polarised, light settings): 28 s to 3.3 min each on 4 vCPUs (AMD EPYC).", "PBEsol+U relaxation (20 atoms, 24 k-points, spin-polarised, 9 steps): 3.0 min on 16 vCPUs (AMD EPYC).", "PBEsol+U single point with band energies, 2 runs (20 atoms, 120 k-points, spin-polarised): 63 s (bands at 36 k-points) and 73 s (bands at 55 k-points) on 16 vCPUs (AMD EPYC).", "PBEsol+U DFPT permittivity and Born charges with their ground state (20 atoms, 54 k-points, 360-point k-mesh for the field's response in a reduced basis, spin-polarised): 7.8 min on 16 vCPUs (AMD EPYC).", "phono3py and FourPhonon, phonon Boltzmann transport with three-phonon scattering and randomly sampled four-phonon processes, after a fit of force constants to given forces (20 atoms, 315 three-phonon q-points): 7.2 min on 16 vCPUs (AMD EPYC).", "Together these used 39 vCPU-hours."]}}